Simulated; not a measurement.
{"formula": "Mg2Al4Si5O18", "space_group": "Cccm", "property": "lattice thermal conductivity", "of": {"temperature_K": 600}, "method": {"name": "the phonons' Boltzmann equation with three-phonon, four-phonon and isotope scattering, and wave-like tunnelling between branches, on forces from r²SCAN", "program": "The DFT code, phono3py 4.13 and FourPhonon 1.3, with our own scripts for the force constants", "known_error": "In our test of r²SCAN near 300 K on 44 crystals that are bonded in three dimensions, it lay typically 13% above single crystals' measured values and 50% above polycrystals', and one in ten was off by a factor of 2."}, "notes": ["The crystal is taken as perfectly ordered, and any mixing of its elements on one kind of site, as in a solid solution, would usually lower the conductivity, and greatly if their masses differ widely.", "The conductivity is a mean over directions, for the perfect lattice as it is at 0 K, whether or not that survives to this temperature.", "The force constants were fitted to the forces in 36 randomly displaced supercells, with Born charges found by perturbation theory with r²SCAN.", "The strongest bonds set the cubic forces' share, which says little of a loosely held atom.", "The carriers' medians are weighted by the heat that each mode carries, and that of the free path needn't be the product of the other two. These medians follow whichever modes still carry the heat, so more scattering can raise them.", "Branches are counted from the lowest at each wavevector.", "The phonons' mesh has 90 wavevectors, and a listed mode's share of the heat is that of all its equivalent wavevectors together. The modes nearest Γ also stand for the longer waves that the mesh misses, so their shares, and those of the lowest frequencies, depend on the mesh.", "Tunnelling between branches is in the conductivity, and is left out of the shares of the heat and of the medians.", "An element's sites are numbered in the order in which the structure lists them.", "Wavevectors q are in the reciprocal axes of the conventional cell. After ≡ comes the shortest equivalent one.", "The remaining notes are on the crystal's structure and ground state.", "The gap in r²SCAN is typically 20 to 30% too narrow, by our tests."], "caution": "The crystal's structure or ground state is in some doubt; see the notes after the results.", "values": {"conductivity_W_per_m_K": 3.7, "conductivity_by_axis_W_per_m_K": {"a": 3.1, "b": 3.6, "c": 4.5}, "isotopically_pure_conductivity_W_per_m_K": 3.7, "conductivity_in_100_nm_grains_W_per_m_K": 2.9, "conductivity_by_axis_within_one_100_nm_grain_W_per_m_K": {"a": 2.6, "b": 2.7, "c": 3.5}, "frequency_below_which_heat_is_carried_in_100_nm_grains_cm-1": {"50%": 76, "90%": 312}, "percent_of_heat_by_the_lowest_three_branches_in_100_nm_grains": 62, "lattice_thermal_diffusivity_mm2_per_s": 1.4, "isochoric_heat_capacity_MJ_per_m3_K": 2.64, "heat_carriers": {"median_free_path_nm": 33, "median_speed_km_per_s": 4.1, "median_lifetime_ps": 7.2, "percent_of_heat_capacity_that_carries_half_the_heat": 0.34}, "frequency_below_which_heat_is_carried_cm-1": {"50%": 65, "90%": 234}, "percent_of_heat_by_frequency_cm-1": {"0 to 50": 24, "50 to 100": 50, "100 to 150": 8, "150 to 200": 4, "200 to 250": 4, "250 to 300": 1, "300 to 350": 2, "350 to 400": 1, "over 400": 5}, "percent_of_heat_by_branch": {"1": 33, "2": 27, "3": 13, "4": 1, "5": 1, "6": 1, "7 to 174": 24}, "modes_that_carry_the_most_heat": [{"branch": 3, "at": "q = (0, 0, 1/5)", "equivalent_wavevectors": 2, "frequency_cm-1": 61, "speed_km_per_s": 8.4, "lifetime_ps": 12, "percent_of_heat": 5.4}, {"branch": 1, "at": "q = (0, 1/3, 1/5)", "equivalent_wavevectors": 4, "frequency_cm-1": 44, "speed_km_per_s": 4.4, "lifetime_ps": 20, "percent_of_heat": 4.5}, {"branch": 1, "at": "q = (0, 0, 1/5)", "equivalent_wavevectors": 2, "frequency_cm-1": 31, "speed_km_per_s": 4.3, "lifetime_ps": 36, "percent_of_heat": 4.4}, {"branch": 2, "at": "q = (0, 1/3, 0)", "equivalent_wavevectors": 2, "frequency_cm-1": 33, "speed_km_per_s": 4.9, "lifetime_ps": 30, "percent_of_heat": 4.2}, {"branch": 3, "at": "q = (0, 1/3, 1/5)", "equivalent_wavevectors": 4, "frequency_cm-1": 83, "speed_km_per_s": 8.0, "lifetime_ps": 5.4, "percent_of_heat": 4.1}, {"branch": 1, "at": "q = (0, 1/3, 0)", "equivalent_wavevectors": 2, "frequency_cm-1": 28, "speed_km_per_s": 4.1, "lifetime_ps": 41, "percent_of_heat": 4.0}, {"branch": 1, "at": "q = (1/3, 1/3, 1/5)", "equivalent_wavevectors": 8, "frequency_cm-1": 65, "speed_km_per_s": 4.0, "lifetime_ps": 8.2, "percent_of_heat": 3.8}, {"branch": 2, "at": "q = (0, 1/3, 1/5)", "equivalent_wavevectors": 4, "frequency_cm-1": 46, "speed_km_per_s": 4.7, "lifetime_ps": 14, "percent_of_heat": 3.6}], "heat_capacity_weighted_anharmonic_linewidth_percent_of_frequency": 3.2, "cubic_forces_at_classical_thermal_displacements_percent_of_harmonic": 19, "four_phonon_percent_of_heat_carrying_phonons_scattering": 15, "tunnelling_percent_of_conductivity": 30}, "structure": {"cell": {"a": 9.721, "b": 17.09, "c": 9.37}, "sites": [["Mg", "8h", 0, 0.1624, 0.25], ["Al", "8k", 0.25, 0.25, 0.25], ["Al", "8l", 0.1916, 0.0508, 0], ["Si", "4a", 0, 0, 0.25], ["Si", "8l", 0.0781, 0.3071, 0], ["Si", "8l", 0.2381, 0.6355, 0], ["O", "8l", 0.0797, 0.6648, 0], ["O", "8l", 0.1851, 0.3774, 0], ["O", "8l", 0.2499, 0.5435, 0], ["O", "16m", 0.0836, 0.0625, 0.1511], ["O", "16m", 0.1028, 0.2524, 0.1413], ["O", "16m", 0.189, 0.1737, 0.3584]], "relaxed_in": "r²SCAN", "starting_structure": "a calculated one from the Materials Project"}, "ground_state": {"method": "r²SCAN", "program": "dft", "energy_above_hull_meV_per_atom": 0, "magnetic_order": "none"}, "notes_on_the_results": {"notes": ["The conductivity would be 14% higher without four-phonon scattering, and unchanged in the relaxation-time approximation.", "Our own correction for the longest sound waves, which phono3py's mesh samples poorly, gives 12% of the conductivity.", "The grains' walls are taken to scatter every phonon. The conductivity in grains includes 1.1 W/(m K) of tunnelling, which was calculated again with the walls' scattering added to the modes' widths. The values by axis within one grain include tunnelling.", "Tunnelling isn't calculated again for the mean values without four-phonon scattering and with one isotope of each element, but is held at 1.1 W/(m K).", "By the fitted force constants, the lowest optical mode at Γ is 92 cm⁻¹, with 68% of its kinetic energy on O (24% on O1 and 16% on O3), 17% on Si and 15% on Al (15% on Al1); and the lowest mode of the waves that double the cell, at the zone-boundary point q = (1, 0, 0) ≡ (0, 1, 0), is 64 cm⁻¹, moving the atoms mostly along c, with 51% of its kinetic energy on O (20% on O5 and 16% on O6), 25% on Si (14% on Si3 and 12% on Si2) and 16% on Al (16% on Al1). A mode can be low because its atoms are heavy, so these shares needn't show which atom is held most loosely.", "A separate calculation of its harmonic spectrum, by frozen waves, found no imaginary mode at its own wavevectors.", "The remaining notes are on the crystal's structure and ground state.", "Learned potentials relaxed some other structures of this formula and put them higher, and DFT didn't calculate them, so one may still be lower."]}, "run_times": {"this_property": ["Drawing of randomly displaced supercells: 7 s on 4 vCPUs (AMD EPYC).", "r²SCAN single point, 40 runs: from 15 s (174 atoms, 2 k-points) to 73 s (290 atoms, 2 k-points) on 16 vCPUs (AMD EPYC), summing to 19 min.", "r²SCAN DFPT permittivity and Born charges with their ground state (58 atoms, 16 k-points, further k-points of its own for the field's response): 41 s on 16 vCPUs (AMD EPYC).", "phono3py and FourPhonon, phonon Boltzmann transport with three-phonon scattering and randomly sampled four-phonon processes, after a fit of force constants to given forces (58 atoms, 90 three-phonon q-points): 15 min on 16 vCPUs (AMD EPYC).", "Together these used 9.3 vCPU-hours."]}}